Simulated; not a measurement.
{"formula": "Na2ZnSn2S6", "space_group": "Fdd2", "property": "lattice thermal conductivity", "of": {"temperature_K": 300}, "method": {"name": "the phonons' Boltzmann equation with three-phonon, four-phonon and isotope scattering, and wave-like tunnelling between branches, on forces from r²SCAN+rVV10", "program": "The DFT code, phono3py 4.13 and FourPhonon 1.3, with our own scripts for the force constants", "known_error": "In our test of r²SCAN near 300 K on 7 crystals with such strongly damped phonons, it was typically a factor of 1.4 from the measured value, and mostly too low."}, "notes": ["The conductivity is a mean over directions, for the perfect lattice as it is at 0 K, whether or not that survives to this temperature.", "The force constants were fitted to the forces in 70 randomly displaced supercells, with Born charges found by perturbation theory with r²SCAN.", "The strongest bonds set the cubic forces' share, which says little of a loosely held atom.", "The carriers' medians are weighted by the heat that each mode carries, and that of the free path needn't be the product of the other two. These medians follow whichever modes still carry the heat, so more scattering can raise them.", "Branches are counted from the lowest at each wavevector.", "The phonons' mesh has 252 wavevectors, and a listed mode's share of the heat is that of all its equivalent wavevectors together. The modes nearest Γ also stand for the longer waves that the mesh misses, so their shares, and those of the lowest frequencies, depend on the mesh. The four-phonon rates are sampled at random, so the lifetime and share of a mode that is scattered mostly that way can be far off.", "Tunnelling between branches is in the conductivity, and is left out of the shares of the heat and of the medians.", "An element's sites are numbered in the order in which the structure lists them.", "Wavevectors q are in the reciprocal axes of the conventional cell.", "The values leave out spin–orbit coupling.", "The remaining notes are on the crystal's structure and ground state.", "The gap in r²SCAN+rVV10 is typically 20 to 30% too narrow, by our tests."], "caution": "Some of these results are doubtful; see the notes after them.", "structure": {"cell": {"a": 13.008, "b": 23.448, "c": 7.241}, "sites": [["Na", "16b", 0.0785, 0.2005, 0], ["Zn", "8a", 0, 0, 0.2376], ["Sn", "16b", 0.1225, 0.1111, 0.5143], ["S", "16b", 0.0372, 0.4208, 0.5545], ["S", "16b", 0.0547, 0.3629, 0.0762], ["S", "16b", 0.1044, 0.2648, 0.6724]], "relaxed_in": "r²SCAN+rVV10", "starting_structure": "a measured one from the Crystallography Open Database"}, "values": {"conductivity_W_per_m_K": 0.58, "conductivity_by_axis_W_per_m_K": null, "isotopically_pure_conductivity_W_per_m_K": 0.59, "conductivity_in_100_nm_grains_W_per_m_K": 0.52, "frequency_below_which_heat_is_carried_in_100_nm_grains_cm-1": {"50%": 35, "90%": 177}, "percent_of_heat_by_the_lowest_three_branches_in_100_nm_grains": 60, "lattice_thermal_diffusivity_mm2_per_s": 0.39, "isochoric_heat_capacity_MJ_per_m3_K": 1.51, "heat_carriers": {"median_free_path_nm": 12, "median_speed_km_per_s": 1.9, "median_lifetime_ps": 6.7, "percent_of_heat_capacity_that_carries_half_the_heat": 0.28}, "frequency_below_which_heat_is_carried_cm-1": {"50%": 29, "90%": 143}, "percent_of_heat_by_frequency_cm-1": {"0 to 50": 75, "50 to 100": 11, "100 to 150": 5, "150 to 200": 2, "200 to 250": 0, "250 to 300": 0, "300 to 350": 4, "over 350": 2}, "percent_of_heat_by_branch": {"1": 10, "2": 31, "3": 28, "4": 3, "5": 3, "6": 1, "7 to 66": 24}, "modes_that_carry_the_most_heat": [{"branch": 3, "at": "q = (1/3, 0, 0)", "equivalent_wavevectors": 2, "frequency_cm-1": 35, "speed_km_per_s": 3.7, "lifetime_ps": 20, "percent_of_heat": 10.8}, {"branch": 3, "at": "q = (0, 0, 1/7)", "equivalent_wavevectors": 2, "frequency_cm-1": 22, "speed_km_per_s": 3.2, "lifetime_ps": 21, "percent_of_heat": 6.7}, {"branch": 2, "at": "q = (1/3, 0, 1/7)", "equivalent_wavevectors": 4, "frequency_cm-1": 21, "speed_km_per_s": 2.0, "lifetime_ps": 25, "percent_of_heat": 5.7}, {"branch": 2, "at": "q = (1/3, 0, 0)", "equivalent_wavevectors": 2, "frequency_cm-1": 18, "speed_km_per_s": 2.0, "lifetime_ps": 34, "percent_of_heat": 5.5}, {"branch": 2, "at": "q = (0, 0, 1/7)", "equivalent_wavevectors": 2, "frequency_cm-1": 13, "speed_km_per_s": 2.0, "lifetime_ps": 41, "percent_of_heat": 5.1}, {"branch": 2, "at": "q = (0, 1/3, 1/7)", "equivalent_wavevectors": 4, "frequency_cm-1": 16, "speed_km_per_s": 1.9, "lifetime_ps": 21, "percent_of_heat": 3.9}, {"branch": 3, "at": "q = (0, 1/3, 0)", "equivalent_wavevectors": 2, "frequency_cm-1": 18, "speed_km_per_s": 3.8, "lifetime_ps": 14, "percent_of_heat": 3.7}, {"branch": 2, "at": "q = (1/3, 1/3, 0)", "equivalent_wavevectors": 4, "frequency_cm-1": 21, "speed_km_per_s": 1.9, "lifetime_ps": 8.9, "percent_of_heat": 2.1}], "heat_capacity_weighted_anharmonic_linewidth_percent_of_frequency": 5.9, "cubic_forces_at_classical_thermal_displacements_percent_of_harmonic": 20, "four_phonon_percent_of_heat_carrying_phonons_scattering": 29, "tunnelling_percent_of_conductivity": 45}, "ground_state": {"method": "r²SCAN+rVV10", "program": "dft", "energy_above_hull_meV_per_atom": 45, "magnetic_order": "none"}, "notes_on_the_results": {"notes": ["The values by direction aren't settled, since the mesh of phonons is too coarse for them.", "The conductivity would be 26% higher without four-phonon scattering, and 5% higher in the relaxation-time approximation.", "Our own correction for the longest sound waves, which phono3py's mesh samples poorly, gives 12% of the conductivity.", "The grains' walls are taken to scatter every phonon. The conductivity in grains includes 0.26 W/(m K) of tunnelling, which was calculated again with the walls' scattering added to the modes' widths.", "Tunnelling isn't calculated again for the mean values without four-phonon scattering and with one isotope of each element, but is held at 0.26 W/(m K).", "By the fitted force constants, the lowest optical mode at Γ is 44 cm⁻¹, with 55% of its kinetic energy on Sn, 30% on S (15% on S2) and 12% on Na; and the lowest mode of the waves that double the cell, at the zone-boundary point q = (0, 1, 0), is 20 cm⁻¹, with 43% of its kinetic energy on Sn, 33% on S (13% on S2 and 11% on S3), 13% on Zn and 11% on Na. Under 40 cm⁻¹ the fit can be off by tens of cm⁻¹, and can hide a weak instability. A mode can be low because its atoms are heavy, so these shares needn't show which atom is held most loosely.", "At 300 K its phonons are strongly damped. Heat then also shifts their frequencies, which is left out, and can change the value by a third or more.", "A separate calculation of its harmonic spectrum, by frozen waves, found no imaginary mode at its own wavevectors."]}, "run_times": {"this_property": ["Drawing of randomly displaced supercells: 1 s on 4 vCPUs (AMD EPYC).", "r²SCAN+rVV10 single point, 74 runs: from 14 s (88 atoms, 3 k-points) to 1.8 min (110 atoms, 12 k-points) on 16 vCPUs, summing to 46 min.", "r²SCAN DFPT permittivity and Born charges with their ground state (22 atoms, 32 k-points, further k-points of its own for the field's response): 45 s on 16 vCPUs (AMD EPYC).", "phono3py and FourPhonon, phonon Boltzmann transport with three-phonon scattering and randomly sampled four-phonon processes, after a fit of force constants to given forces (22 atoms, 252 three-phonon q-points): 4.7 min on 16 vCPUs (AMD EPYC).", "Together these used 14 vCPU-hours."]}}